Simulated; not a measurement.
{"formula": "AlH3", "space_group": "R-3c", "property": "large polarons", "method": {"name": "r²SCAN, by Fröhlich's model and Feynman's solution of it, from the band masses, the Born charges and the vibrations at Γ", "program": "dft", "known_error": "In our tests on six simple semiconductors and halides, the electrons' coupling lay within 20% of the value that follows from measurements in five (listed by Devreese, arXiv:cond-mat/0004497) and was half of it in CuCl (whose measured phonon we took from memory), and holes, edges of d or f bands and compounds of Pb, Bi or Po weren't tested."}, "notes": ["Masses are in electron masses, at the polar phonons' energy from each band edge, and α is the Fröhlich coupling. The model leaves out short-range forces, which can trap a carrier whatever its α.", "Here k is in the reciprocal vectors of the cell that is given.", "The remaining notes are on the crystal's structure and ground state.", "The gap in r²SCAN is typically 20 to 30% too narrow, by our tests."], "caution": "Some of these results are doubtful; see the notes after them.", "structure": {"cell": {"a": 4.434, "c": 11.761}, "sites": [["Al", "6b", 0, 0, 0], ["H", "18e", 0.3728, 0, 0.25]], "relaxed_in": "r²SCAN", "starting_structure": "a calculated one from the Materials Project"}, "values": {"electron_frohlich_coupling": 0.876, "electron_polaron_binding_meV": 124, "electron_polaron_mass_m_e": 0.4, "hole_frohlich_coupling": 2.42, "hole_polaron_binding_meV": 349, "hole_polaron_mass_m_e": 3.8, "mean_longitudinal_polar_phonon_meV": 140}, "ground_state": {"method": "r²SCAN", "program": "dft", "energy_above_hull_meV_per_atom": 0, "magnetic_order": "none"}, "notes_on_the_results": {"notes": ["ε∞ is 4.09 and ε₀ is 10.1, and 1/ε∞ − 1/ε₀, as a mean over directions, is 0.146. The longitudinal polar modes that screen most lie between 89 and 244 meV.", "Electrons, at Γ: the conductivity mass is 0.34, and α uses ⟨√m⟩² = 0.35. Summed over the polar modes, α is 0.88, and with a mean phonon of 140 meV the length √(ħ/2mω) is 8.8 Å. The polaron is bound by 124 meV, and its mass is 0.40.", "Holes, at a point near k = (0.04, 0.26, 0.79): the conductivity mass is 2.1, and α uses ⟨√m⟩² = 2.7. Summed over the polar modes, α is 2.42, and with a mean phonon of 140 meV the length √(ħ/2mω) is 3.2 Å. The polaron is bound by 349 meV, and its mass is 3.8. With the band's anisotropy, the coupling is taken to add to the polaron's mass as α = 2.86 would in a round band. By direction and band, the masses run from about 1.2 to 10 or more, so one mass stands for them only roughly. So heavy a carrier, with so short a length, may really be a small polaron, which this model doesn't describe."]}, "run_times": {"this_property": ["r²SCAN DFPT Γ-point phonons, permittivity and Born charges with their ground state (8 atoms, 5×5×5 k-mesh, further k-points of its own for the field's response): 18 s on 4 vCPUs (Intel Xeon).", "r²SCAN single point with band energies, 3 runs (8 atoms, 5×5×5 k-mesh): from 4 s (bands at 56 k-points) to 6 s (bands at 393 k-points) on 4 vCPUs (Intel Xeon), summing to 15 s.", "Together these used 2.2 vCPU-minutes."]}}